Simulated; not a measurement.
{"formula": "TlSrI3", "space_group": "Cmcm", "property": "refractive index and optical absorption", "method": {"name": "r²SCAN with spin–orbit coupling, by independent particles, with the shift that would give HSE06's gap without the coupling, and without excitons, local fields or phonons", "program": "dft", "known_error": "In our tests it missed 15 measured gaps of compounds of Tl, Pb or Bi by 0.4 eV on average, mostly too low, and eight refractive indices were 4% too high."}, "notes": ["Each transition is smeared by 0.1 eV, which limits how well an onset is placed.", "In our tests on five halides of Tl or Pb, HSE06's gap with the coupling was 0.4 to 1.0 eV narrower than the measured one.", "The remaining notes are on the crystal's structure and ground state.", "Without spin–orbit coupling, the gap in r²SCAN+rVV10 of a halide of Tl or Pb is typically about 10% too narrow.", "With spin–orbit coupling a gap in r²SCAN+rVV10 is usually too narrow, so it needn't be nearer the real one than the gap without."], "caution": "The crystal's structure or ground state is in some doubt; see the notes after the results.", "values": {"refractive_index_at_long_wavelengths": 2.1, "electronic_permittivity": 4.41, "refractive_index_at_589_nm": 2.2, "refractive_index_at_589_nm_by_polarisation": {"along a": 2.24, "along b": 2.19, "along c": 2.17}, "birefringence_at_long_wavelengths": 0.06, "birefringence_at_589_nm": 0.073, "abbe_number": 15, "onset_of_direct_absorption_at_1_per_μm_eV": 3.81, "onset_above_band_gap_eV": 0.13, "onset_of_direct_absorption_at_10_per_μm_eV": 4.03, "direct_absorption_at_589_nm_per_μm": 0, "efficiency_of_an_ideal_solar_cell_0.5_μm_thick_by_direct_absorption_percent": 0.2}, "structure": {"cell": {"a": 4.698, "b": 15.104, "c": 11.87}, "sites": [["Tl", "4c", 0, 0.2494, 0.25], ["Sr", "4a", 0, 0, 0], ["I", "4c", 0, 0.9158, 0.25], ["I", "8f", 0, 0.3569, 0.5603]], "relaxed_in": "r²SCAN+rVV10", "starting_structure": "a calculated one, made by putting other elements into a structure from the Materials Project or the Crystallography Open Database and relaxing it with the learned potential PET-OMat"}, "ground_state": {"method": "r²SCAN+rVV10", "program": "dft", "energy_above_hull_meV_per_atom": 11, "magnetic_order": "none"}, "notes_on_the_results": {"notes": ["Every transition is moved up by 0.38 eV, which without the coupling would make the least direct gap 4.29 eV, as in HSE06. The coupling narrows r²SCAN's least direct gap by 0.48 eV, to 3.43 eV, which the shift makes 3.81 eV. It narrows r²SCAN's band gap by 0.46 eV, and the same change turns the 4.13 eV in HSE06 into 3.68 eV.", "All polarisations reach 1 per μm together, at 3.81 eV.", "Up to 11 eV, the mean ε₂, smoothed by 0.1 eV, has peaks of 7.6 at 5.6 eV and 4.3 at 8.5 eV.", "Without the coupling, by the same functional and shift, absorption would reach 1 per μm at 4.35 eV, which is 0.22 eV above its band gap of 4.13 eV; the spread between polarisations would be 0.18 eV; the index at 589 nm would be 2.16; the Abbe number would be 17.5; a film's efficiency would be 0.0%.", "The remaining notes are on the crystal's structure and ground state.", "Learned potentials relaxed some other structures of this formula and put them higher, and DFT didn't calculate them, so one may still be lower."]}, "run_times": {"this_property": ["r²SCAN single point, 2 runs (10 atoms): 16 s (24 k-points) and 25 s (96 k-points) on 4 vCPUs (Intel Xeon).", "r²SCAN single point with band energies, 3 runs (10 atoms, 24 k-points): from 22 s (bands at 15 k-points) to 41 s (bands at 49 k-points) on 4 vCPUs (Intel Xeon), summing to 85 s.", "HSE06 single point with band energies (10 atoms, 12 k-points, bands at 6 k-points): 28 s on 16 vCPUs (Intel Xeon).", "r²SCAN+SOC single point with band energies (10 atoms, 24 k-points, with a search for the band edges over many further k-points): 9 s on 16 vCPUs (AMD EPYC).", "r²SCAN+SOC single point with independent-particle optics (10 atoms, 48 k-points, 1,296-point k-mesh for the optics, 308 bands): 17 min on 16 vCPUs (Intel Xeon).", "r²SCAN single point with independent-particle optics (10 atoms, 48 k-points, 1,296-point k-mesh for the optics, 154 bands): 65 s on 16 vCPUs (Intel Xeon).", "r²SCAN single point with independent-particle optics (10 atoms, 48 k-points, 24-point k-mesh for the optics, 154 bands, k·p interpolation between the k-points): 3.2 min on 4 vCPUs (Intel Xeon).", "Together these used 5.2 vCPU-hours."]}}